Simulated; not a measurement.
{"formula": "TiFe", "space_group": "Pm-3m", "property": "the elastic constants, and the bulk, shear and Young's moduli", "method": {"name": "small strains, starting from the crystal as relaxed in rVV10", "program": "VASP 6.6.1", "run_in": "rVV10", "as_run": ["VASP strained the relaxed crystal, in rVV10."], "in_general": "The cell is strained slightly along each independent direction, its atoms are relaxed, and the elastic constants are read from the stresses, in the ground state's own method and magnetic order. The moduli are Hill's means for a dense polycrystal at 0 K. They say how a perfect crystal gives at first, and nothing of when it yields or breaks. Our DFT code, VASP or ABINIT gives the forces and stresses, and our own scripts fit the constants to them. Outside our DFT code they also relax the atoms, and they correct VASP's stress for its cutoff."}, "notes": ["VASP strained the relaxed crystal, in rVV10."], "structure": {"cell": {"a": 2.964}, "sites": [["Ti", "1a", 0, 0, 0], ["Fe", "1b", 0.5, 0.5, 0.5]], "relaxed_in": "rVV10", "starting_structure": "a measured one from the Crystallography Open Database"}, "values": {"bulk_modulus_in_GPa": 195, "shear_modulus_in_GPa": 101, "Young's_modulus_in_GPa": 258}, "notes_on_the_results": {"notes": ["Elastic constants in GPa (atoms relaxed under strains of about 2%): C₁₁ = 385, C₁₂ = 100, C₄₄ = 79.6.", "A polycrystal, by Hill's mean: bulk modulus 195 GPa, shear modulus 101 GPa, Young's modulus 258 GPa, Poisson's ratio 0.28."]}, "run_times": {"this_calculation": ["The learned potential PET-OMat, finite-difference Hessian to precondition DFT's relaxation, 2 runs (2 atoms): 1 s each on 4 vCPUs (AMD EPYC).", "VASP, rVV10 relaxation in a fixed cell for the elastic constants, 2 runs (2 atoms, 27×27×27 k-mesh, 1 step): 3.1 to 3.7 min each on 16 vCPUs.", "Together these used 1.8 vCPU-hours."]}}